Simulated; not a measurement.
{"formula": "CoPt2S4", "space_group": "Imma", "property": "electric field gradients and quadrupole couplings", "method": {"name": "r²SCAN", "program": "dft", "known_error": "In our tests on 74 crystals, 83 quadrupole couplings of various elements lay typically 10% from the measured ones, and within 25% four times in five, though small ones can be far off."}, "notes": ["The gradients are for atoms at rest. Vzz is the tensor's principal value of largest size. A coupling is the size of eQVzz/h, for the isotope's tabulated quadrupole moment Q (Stone, IAEA, INDC(NDS)-0833, 2021). A site's number counts its element's sites in the structure's order.", "Spin–orbit coupling is left out, which can move the gradients at and beside Pt. In our tests it moved some heavy elements' by next to nothing, and Bi's in Bi₂Se₃ by over half."], "caution": "Some of these results are doubtful; see the notes after them.", "structure": {"cell": {"a": 6.791, "b": 7.005, "c": 9.779}, "sites": [["Co", "4c", 0.25, 0.25, 0.25], ["Pt", "4a", 0, 0, 0], ["Pt", "4e", 0, 0.25, 0.6293], ["S", "8h", 0, 0.0317, 0.2441], ["S", "8i", 0.2353, 0.25, 0.019]], "relaxed_in": "r²SCAN", "starting_structure": "a guess, made by putting other elements into another crystal's structure, and relaxing or resizing it with learned potentials"}, "values": {"sites": {"Co": {"Vzz_1e21_V_per_m2": -2.95, "asymmetry": 0.5, "Vzz_axis": "at 50° to its shortest bond (to S)", "isotope": "59Co", "quadrupole_coupling_size_MHz": 29.9, "highest_NQR_line_MHz": 6.25}, "Pt1": {"Vzz_1e21_V_per_m2": null}, "Pt2": {"Vzz_1e21_V_per_m2": null}, "S1": {"Vzz_1e21_V_per_m2": 4.93, "asymmetry": 0.69, "isotope": "33S", "quadrupole_coupling_size_MHz": 8.27, "highest_NQR_line_MHz": 4.46}, "S2": {"Vzz_1e21_V_per_m2": -4.84, "asymmetry": 0.51, "isotope": "33S", "quadrupole_coupling_size_MHz": 8.13, "highest_NQR_line_MHz": 4.24}}}, "ground_state": {"method": "r²SCAN", "program": "dft", "energy_above_hull_meV_per_atom": 98, "magnetic_order": "none"}, "notes_on_the_results": {"notes": ["In 10²¹ V/m², Vzz comes out as −8.41 (asymmetry 0.16) at Pt1 and −5.32 (asymmetry 0.89) at Pt2. That isn't given as a value, since it's what is left of large parts that cancel, on which our codes have disagreed.", "By Löwdin's projections, Co's d orbitals hold 7.78 electrons, and dxy + dx²−y² − (dxz + dyz)/2 − dz² is −0.07, with z along the axis of Vzz. These counts move charge from anions to cations, so they compare only between sites with like neighbours, and to about 0.03 electron. A positive imbalance makes Vzz more positive, but uneven p orbitals, which aren't counted, often outweigh it.", "At S1 and S2, a coarser mesh of k-points may change the gradient by up to a quarter, or by 0.04 × 10²¹ V/m² where it is small.", "Where the asymmetry is near 1, Vzz's sign and axis say little."]}, "run_times": {"this_property": ["r²SCAN single point with electric field gradients, 2 runs (14 atoms): 12 s (384 k-points) and 30 s (10×10×10 k-mesh) on 16 vCPUs.", "r²SCAN single point (14 atoms, 384 k-points): 10 s on 16 vCPUs (AMD EPYC).", "Together these used 14 vCPU-minutes."]}}